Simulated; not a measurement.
{"formula": "Ba3Ge2Bi3", "space_group": "C2/m", "property": "plasma frequency and Fermi velocity", "method": {"name": "r²SCAN+rVV10", "program": "The DFT code and BoltzTraP2 26.3.1", "known_error": "In our tests on 28 metals, its plasma frequencies missed the measured ones by 13% in the median and were mostly too high, most of all in the magnets Fe and FeSn, at 1.7 and 2.6 times the measured."}, "notes": ["BoltzTraP2 interpolated the bands from 1462 irreducible k-points. The sums over the Fermi surface are at 300 K, without spin–orbit coupling. The plasma frequency is Drude's, unscreened. All electrons are taken to have one mean free path λ, which isn't calculated. Correlations that make electrons heavier are left out."], "values": {"plasma_frequency_eV": 2.81, "rms_fermi_velocity_1e5_m_per_s": 5.02, "resistivity_times_mean_free_path_1e-16_ohm_m2": 34.0, "lowest_plasma_frequency_eV": 2.54, "highest_plasma_frequency_eV": 3.1, "resistivity_times_mean_free_path_along_best_axis_1e-16_ohm_m2": 32.6, "resistivity_times_mean_free_path_along_worst_axis_1e-16_ohm_m2": 36.0}, "structure": {"cell": {"a": 22.865, "b": 4.973, "c": 4.945, "beta": 92.28}, "sites": [["Ba", "2a", 0, 0, 0], ["Ba", "4i", 0.1638, 0, 0.4995], ["Ge", "4i", 0.2698, 0, 0.0225], ["Bi", "2d", 0, 0.5, 0.5], ["Bi", "4i", 0.3899, 0, 0.0055]], "relaxed_in": "r²SCAN+rVV10", "starting_structure": "a calculated one from the Alexandria database"}, "ground_state": {"method": "r²SCAN+rVV10", "program": "dft", "energy_above_hull_meV_per_atom": 73, "magnetic_order": "none"}, "notes_on_the_results": {"notes": ["The plasma frequency is 3.10 eV along b, 2.74 at 9° from a and 2.54 at 9° from the normal to the ab plane, with a root mean square of 2.81. On their own k-mesh, these sums have 0.42 states per eV and atom at the Fermi level.", "The resistivity times λ is 32.6 × 10⁻¹⁶ Ω m² along b, 33.6 at 25° from [10−1] and 36.0 at 37° from the normal to the ab plane, with a harmonic mean of 34.0."]}, "run_times": {"this_property": ["r²SCAN+rVV10 single point with band energies, 7 runs (8 atoms, 160 k-points): from 12 s (bands at 83 k-points) to 43 s (bands at 1,462 k-points) on 16 vCPUs (AMD EPYC), summing to 2.6 min.", "BoltzTraP2, band interpolation and Boltzmann transport, 4 runs (8 atoms, 3 bands): from 3 s (83 irreducible k-points) to 13 s (1,462 irreducible k-points) on 4 vCPUs (AMD EPYC), summing to 25 s.", "Together these used 44 vCPU-minutes."]}}